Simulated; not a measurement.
{"formula": "Y3Ga5O12", "space_group": "Ia-3d", "property": "point defect", "of": {"defect": "Ga on Y's site"}, "method": {"name": "HSE06 supercell at one k-point, with the atoms held where r²SCAN left them after a search in PBEsol, and corrected for its size", "program": "VASP 6.6.1, with our DFT code for the band gap and the permittivities, and pydefect 0.10.1 for the correction", "known_error": "This sort of defect wasn't checked systematically, but donors' levels deeper than 0.1 eV were 0.3 eV from measured ones on average, and anion vacancies' 0.5 eV; it binds localised holes less deeply than our study in r²SCAN, by up to 2 eV in the widest gaps."}, "notes": ["VASP then ran HSE06 on six of the defect's structures and on the perfect cell, with the atoms held. Those are the states that were stable in r²SCAN or might become so, and the hybrid hasn't tested any other charge. The valence-band top is the perfect cell's highest level, moved by r²SCAN's step from its k-point to the true top, and the gap of 5.3 eV is HSE06's by our DFT code.", "The remaining notes are on the crystal's structure and ground state.", "The gap in r²SCAN is typically 20 to 30% too narrow, by our tests."], "caution": "Some of these results are doubtful; see the notes after them.", "values": {"host_band_gap_eV": 5.35, "stable_charges": [2, 1, 0, -2], "transition_levels": [{"charges": "+2/+1", "above_valence_band_eV": 0.57, "below_conduction_band_eV": 4.78}, {"charges": "+1/0", "above_valence_band_eV": 0.68, "below_conduction_band_eV": 4.67}, {"charges": "0/-2", "above_valence_band_eV": 4.66, "below_conduction_band_eV": 0.69}]}, "structure": {"cell": {"a": 12.282}, "sites": [["Y", "24c", 0.125, 0, 0.25], ["Ga", "16a", 0, 0, 0], ["Ga", "24d", 0.375, 0, 0.25], ["O", "96h", 0.0276, 0.0552, 0.6499]], "relaxed_in": "r²SCAN", "starting_structure": "a measured one from the Crystallography Open Database"}, "ground_state": {"method": "r²SCAN", "program": "our DFT code", "energy_above_hull_meV_per_atom": 0, "magnetic_order": "none"}, "notes_on_the_results": {"notes": ["Charges from +4 to −2 were calculated, in a supercell of 80 atoms whose images lie 10.6 Å apart. There, at one mean-value k-point, away from Γ, VASP relaxed 21 defect structures with PBEsol, and then, with r²SCAN, the best at each charge that the defect held. A relaxation stops, often at its first step in the second functional, once it is predicted to gain under 4 meV more in the first or 8 meV in the second, and that gain is counted. One that runs out of steps may have up to 50 meV left. The size correction (after Kumagai and Oba) uses a static permittivity of 12.5.", "As the Fermi level rises through the gap, the defect's charge goes from +2 to +1, then 0, then −2. (+2/+1) lies 0.57 eV above the valence-band top and 4.78 eV below the conduction-band bottom. (+1/0) lies 0.68 eV above the valence-band top and 4.67 eV below the conduction-band bottom. (0/−2) lies 4.66 eV above the valence-band top and 0.69 eV below the conduction-band bottom. It takes more than one electron at once (negative U), and there the charge −1 lies 0.20 eV higher.", "Counting from the valence-band top, the study from r²SCAN's energies, in the same gap, has (+1/0) at 1.17 eV; (0/−2) at 4.71 eV. That study's energy at a charge of +1 isn't plain r²SCAN's, whose self-interaction tends to spread a carrier. The trapped hole's energy is taken from its orbital, as calculated in the same structure without that carrier.", "At a charge of 0, it has 6 O at 2.06 to 2.22 Å, where Y had 8 O at 2.34 to 2.44 Å (of which 2 O are now 3.00 Å away), and lies 0.5 Å off the site. At a charge of +1, with one unpaired electron and 72% of the atoms' spin on one O, it has 6 O at 2.01 to 2.28 Å, where Y had 8 O at 2.34 to 2.44 Å (of which 2 O are now 2.99 to 3.28 Å away), and lies 0.5 Å off the site. At a charge of −2, it has 8 O at 2.55 to 2.60 Å and 2 Ga at 3.02 Å, where Y had 8 O at 2.34 to 2.44 Å and 2 Ga at 3.07 Å. At a charge of +2, it has 5 O at 1.91 to 2.03 Å, where Y had 8 O at 2.34 to 2.44 Å (of which 3 O are now 2.70 to 3.30 Å away), and lies 0.7 Å off the site, and one O atom has moved 1.5 Å towards the defect's site.", "At a charge of +2, HSE06 leaves a force of 0.9 eV/Å, net of any in the perfect cell, on an atom, so that state might gain up to some tenths of an eV by relaxing. With self-interaction taken out, the study in r²SCAN traps a hole 1.17 eV from the valence-band top, at a charge of +1. Methods can differ by half an eV or more on such a carrier, even on one structure.", "An electron that might trap itself beside it wasn't sought. Places off the site weren't searched at a charge of 0, and so small an ion may lie lower at one. This Ga has no valence electron left to give once the defect's charge is 0, so at +2 the further holes are on the host's atoms, some of which may have formed a new bond. Only the nearest neighbours are listed, so longer bonds may be left out.", "The charge +1 is stable by only 0.06 eV, which is within this method's error, so it may not be stable at all. In the study in r²SCAN, the last hole at a charge of +2 is bound hardly more deeply, if at all, than one that traps itself in the perfect crystal, which gains 0.60 eV with its self-interaction avoided. So it may belong or pass to the host, and that charge may not be stable. HSE06 often makes so wide a gap too narrow, by a few tenths of an eV or, in the widest, by over 2 eV, so levels may lie further from one edge or both than is given, and one just inside the true gap may be missed."]}, "run_times": {"this_property": ["Our DFT code, r²SCAN single point (80 atoms, 3×3×3 k-mesh): 10 s on 16 vCPUs (AMD EPYC).", "Our DFT code, HSE06 single point (80 atoms, 2×2×2 k-mesh): 2.6 min on 32 vCPUs (AMD EPYC).", "Our DFT code, r²SCAN single point with band energies (80 atoms, 3×3×3 k-mesh, bands at 4 k-points): 16 s on 16 vCPUs (AMD EPYC).", "Our DFT code, r²SCAN DFPT Γ-point phonons, permittivity and Born charges with their ground state (80 atoms, 3×3×3 k-mesh, further k-points of its own for the field's response): 7.0 min on 16 vCPUs (AMD EPYC).", "pydefect, finite-size charge corrections, 35 runs: 2 to 4 s each on 4 vCPUs, summing to 86 s.", "Its runs, timed or not, include those on the perfect crystal, and the semilocal search for the defect's structures."]}}